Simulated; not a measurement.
{"formula": "WMo3Se8", "space_group": "P-6m2", "property": "Pockels effect", "method": {"name": "r²SCAN perturbation theory for χ⁽²⁾, the Raman tensors and the Born charges, and r²SCAN+rVV10 finite displacements for the vibrations at Γ, in a clamped cell at 0 K and at low optical frequency", "program": "The DFT code, with our own scripts for combining those by Veithen, Gonze and Ghosez's formula", "known_error": "In our tests on three crystals whose gaps in r²SCAN are under 1.5 eV, CdSe's r was 0.9 times the measured one, GaAs's 1.4 times, and CuCl's had the wrong sign."}, "notes": ["r is in Voigt's notation, with x along a and z along c. Symmetry gives the entries that aren't listed, and all change sign in the inverted crystal.", "Each largest value is over all polarisations of the light and directions of the field. The field's sense, which isn't given, is the one that makes r positive, and its parts' signs follow that.", "A field E changes the refractive index n by −n³rE/2.", "The values leave out spin–orbit coupling."], "caution": "The crystal's structure or ground state is in some doubt; see the notes after the results.", "structure": {"cell": {"a": 3.304, "c": 26.212}, "sites": [["W", "1a", 0, 0, 0], ["Mo", "1b", 0, 0, 0.5], ["Mo", "2h", "1/3", "2/3", 0.2502], ["Se", "2g", 0, 0, 0.187], ["Se", "2g", 0, 0, 0.3135], ["Se", "2h", "1/3", "2/3", 0.0635], ["Se", "2h", "1/3", "2/3", 0.4368]], "relaxed_in": "r²SCAN+rVV10", "starting_structure": "a calculated one from the Alexandria database"}, "values": {"largest_r_pm_per_V": 0.09, "largest_n3r_pm_per_V": 5.46, "largest_n3r_over_the_permittivity_along_the_field_pm_per_V": 0.35, "of_the_largest_r": {"light_polarised": "along a", "field": "at θ = 90° from z and φ = 90° from x", "electrons_part_pm_per_V": 0.1, "ions_part_pm_per_V": -0.01, "clamped_permittivity_along_the_field": 15.9, "vibrations_that_give_most": [{"frequency_cm-1": 287, "part_pm_per_V": -0.04, "kinetic_energy": "62% on Mo and 38% on Se"}, {"frequency_cm-1": 247, "part_pm_per_V": 0.02, "kinetic_energy": "54% on Se and 46% on W"}]}, "of_the_largest_n3r_over_the_permittivity": {"light_polarised": "along a", "field": "at θ = 59° from z and φ = 90° from x", "refractive_index": 3.946, "r_pm_per_V": 0.08, "electrons_part_pm_per_V": 0.08, "ions_part_pm_per_V": -0.01, "clamped_permittivity_along_the_field": 13.4, "vibrations_that_give_most": [{"frequency_cm-1": 287, "part_pm_per_V": -0.03, "kinetic_energy": "62% on Mo and 38% on Se"}, {"frequency_cm-1": 247, "part_pm_per_V": 0.02, "kinetic_energy": "54% on Se and 46% on W"}]}, "r_pm_per_V": {"r22": 0.09}, "electrons_parts_pm_per_V": {"r22": 0.1}, "ions_parts_pm_per_V": {"r22": -0.01}, "refractive_indices_for_light_polarised": {"across c": 3.946, "along c": 2.579}}, "ground_state": {"method": "r²SCAN+rVV10", "program": "dft", "energy_above_hull_meV_per_atom": 0, "magnetic_order": "none"}, "notes_on_the_results": {"notes": ["The electrons' response keeps r²SCAN's own gap, which is about 1.2 eV on its k-mesh, though a mesh can miss the band edges. The cell is clamped, as above its acoustic resonances, so the part that a piezoelectric strain adds is left out.", "The product n³r is largest for about the same light and field as r.", "The remaining notes are on the crystal's structure and ground state.", "The crystal's relaxation began in space group P3m1 with 12 atoms in the primitive cell, and ended within 0.03 Å of the higher symmetry of space group P-6m2.", "At its size, the gap in r²SCAN+rVV10 is typically 20 to 40% too narrow, by our tests, and can be under half the real one."]}, "run_times": {"this_property": ["r²SCAN DFPT Raman tensors and χ⁽²⁾ with their ground state (12 atoms, 49 k-points, 392-point k-mesh for the density and further k-points of its own for the field's response): 4.5 min on 16 vCPUs (AMD EPYC).", "r²SCAN+rVV10 finite-difference Γ-point phonons with their ground state (12 atoms, 200 k-points): 2.3 min on 16 vCPUs (AMD EPYC).", "r²SCAN DFPT permittivity and Born charges with their ground state (12 atoms, 200 k-points, further k-points of its own for the field's response): 31 s on 16 vCPUs (AMD EPYC).", "Together these used 2.0 vCPU-hours."]}}